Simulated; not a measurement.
{"formula": "Ba4Co3NbO12", "space_group": "P1", "property": "surface energy and band edges", "of": {"face": "(1 1 0)", "terminations": ["Ba, with O at 0.18 Å, 2 O at 0.38 Å, Ba (out of BaO) at 0.74 Å and CoO2 at 1.31 Å beneath it as cut", "O (out of BaO), with Nb at 1.41 Å beneath it as cut"]}, "method": {"name": "r²SCAN+U (U = 2.3 eV on Co) on a slab", "program": "dft"}, "notes": ["The cut isn't flat, but goes round some atoms.", "The cut breaks 30.0 Ba–O (2.79 to 2.96 Å), 3.7 Nb–O (2.00 to 2.06 Å) and 1.9 Co–O (1.96 Å) bonds per nm², for the two new faces together.", "The slab's two sides differ, so its energy and stress are their means, and any pair of numbers is in the order of the terminations.", "With a U, the d or f electrons at a face may have several states, and no other was sought.", "The slab is bare and stoichiometric. A learned potential (PET-OMat) chose its cut.", "The remaining notes are on the crystal's structure and ground state.", "In our tests on oxides, the gap in r²SCAN with a U missed measured ones by 0.5 eV on average, and was about as often too wide as too narrow.", "r²SCAN+U can choose the wrong magnetic order, or give one to a crystal that really has none.", "With a U, an order of the d orbitals can distort a crystal far more than it really does."], "caution": "Some of these results are doubtful; see the notes after them.", "structure": {"cell": {"a": 5.66, "b": 5.664, "c": 9.822, "alpha": 73.47, "beta": 89.92, "gamma": 60.08}, "sites": [["Ba", "1a", 0, 0, 0], ["Ba", "1a", 0.1548, 0.6912, 0.4669], ["Ba", "1a", 0.5828, 0.8343, 0.7511], ["Ba", "1a", 0.7429, 0.517, 0.2251], ["Co", "1a", 0.2805, 0.4366, 0.847], ["Co", "1a", 0.3731, 0.2558, 0.1128], ["Co", "1a", 0.461, 0.0816, 0.377], ["Nb", "1a", 0.8696, 0.261, 0.6086], ["O", "1a", 0.0349, 0.4954, 0.9772], ["O", "1a", 0.0762, 0.8477, 0.734], ["O", "1a", 0.0808, 0.3484, 0.7368], ["O", "1a", 0.1596, 0.1786, 0.4912], ["O", "1a", 0.2703, 0.0256, 0.2412], ["O", "1a", 0.2714, 0.4618, 0.2393], ["O", "1a", 0.4698, 0.4933, 0.9791], ["O", "1a", 0.472, 0.0557, 0.9826], ["O", "1a", 0.5708, 0.3488, 0.7377], ["O", "1a", 0.6618, 0.1775, 0.4924], ["O", "1a", 0.6634, 0.673, 0.4939], ["O", "1a", 0.7105, 0.0233, 0.2427]], "relaxed_in": "r²SCAN+U (U = 2.3 eV on Co)", "starting_structure": "a guess, made by putting other elements into another crystal's structure, and relaxing or resizing it with learned potentials", "slab": {"atoms": 120, "thickness_A": 29.0, "surface_cell": {"a": 5.67, "b": 9.82, "gamma": 106.4}}}, "values": {"mean_surface_energy_J_per_m2": null, "ionisation_energy_eV": null, "electron_affinity_eV": null}, "ground_state": {"method": "r²SCAN+U", "program": "dft", "energy_above_hull_meV_per_atom": 0, "magnetic_order": "antiferromagnetic"}, "notes_on_the_results": {"notes": ["Those differ slightly, which adds to the error of any difference between the runs, and can by itself fail a check.", "As cut, the slab has an electric field inside, from a polar cut or from charge that passes between its sides, and it wasn't relaxed. Another termination of this face needn't have one. Such a field tilts a slab's levels, and makes its energy depend on its thickness. Its electrons may also have filled other orbitals than the crystal's, which can itself give a field. So its figures are unreliable, and none is given as a value.", "The remaining notes are on the crystal's structure and ground state.", "The crystal's structure is within 0.1 Å of space group R3m.", "The crystal's relaxation began in space group R-3m with 20 atoms in the primitive cell, and didn't keep that symmetry."], "on_the_method": {"known_error": "None applies, since it gives no value."}}, "run_times": {"this_property": ["The learned potential PET-OMat, first guess at the structure, which DFT may not use (40 atoms): 16 s on 4 vCPUs (AMD EPYC).", "The learned potential PET-OMat, screening and relaxations of candidate slabs, 8 runs: from 12 s (at most 96 atoms) to 7.2 min (at most 200 atoms, 10 faces) on 16 vCPUs, summing to 21 min.", "r²SCAN+U single point, 8 runs (spin-polarised, cell with vacuum): from 28 min (200 atoms, 6 k-points) to 1.7 h (200 atoms, 30 k-points) on 32 vCPUs, summing to 8.2 h.", "r²SCAN+U single point, 18 runs (spin-polarised): from 46 s (40 atoms, 30 k-points) to 43 min (200 atoms, 6 k-points, cell with vacuum) on 16 vCPUs (AMD EPYC), summing to 3.4 h.", "r²SCAN+U relaxation in a fixed cell, 6 runs (spin-polarised): from 2.6 min (40 atoms, 30 k-points, 8 steps) to 17 min (120 atoms, 4 k-points, cell with vacuum, 8 steps) on 16 vCPUs (AMD EPYC), summing to 57 min.", "r²SCAN+U relaxation in a fixed cell, 4 runs (200 atoms, spin-polarised, cell with vacuum): from 35 min (6 k-points, 12 steps) to 1.7 h (16 k-points, 10 steps) on 32 vCPUs, summing to 5.3 h.", "r²SCAN+U single point with band energies, 2 runs (200 atoms, 30 k-points, bands at 14 k-points, spin-polarised, cell with vacuum): 40 to 41 min each on 32 vCPUs (AMD EPYC).", "r²SCAN+U single point with band energies (40 atoms, 16 k-points, bands at 1 k-point, spin-polarised): 29 s on 16 vCPUs (AMD EPYC).", "r²SCAN+U single point, with its SCF unconverged, 5 runs (spin-polarised, cell with vacuum): from 73 min (120 atoms, 12 k-points) to 3.2 h (200 atoms, 6 k-points) on 32 vCPUs, summing to 10 h.", "r²SCAN+U single point, out of memory, 4 runs (spin-polarised, cell with vacuum): from 7 s (120 atoms, 12 k-points) to 14 min (120 atoms, 60 k-points) on 32 vCPUs, summing to 15 min.", "r²SCAN+U single point (120 atoms, 12 k-points, spin-polarised, cell with vacuum): 83 min on 32 vCPUs (Intel Xeon).", "HSE06 single point with band energies (40 atoms, 16 k-points, bands at 2 k-points, spin-polarised): 36 min on 32 vCPUs (AMD EPYC).", "PBEsol+U single point, 2 runs (40 atoms, 6 k-points, spin-polarised): 27 to 47 s each on 4 vCPUs (AMD EPYC).", "PBEsol+U search for the lowest filling of the orbitals (40 atoms, 6 k-points, spin-polarised, light settings): 14 min on 4 vCPUs (AMD EPYC).", "HSE06 single point with band energies (40 atoms, 16 k-points, bands at 2 k-points, spin-polarised): 3.3 min on 32 vCPUs (AMD EPYC).", "Together these used 950 vCPU-hours.", "These runs were for 8 cuts of its faces together."]}}